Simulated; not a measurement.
{"formula": "CaTaNbO6", "space_group": "P-31c", "property": "Seebeck coefficient against doping and temperature", "of": {"carriers": "holes"}, "method": {"name": "Boltzmann equation at a constant relaxation time, on r²SCAN's bands with spin–orbit coupling", "program": "The DFT code and BoltzTraP2 26.3.1", "known_error": "In our only tests with gaps over 1 eV in r²SCAN, on three oxides and TiCoSb, whose gaps reach 2.2 eV, it fell short of all 14 measured coefficients, typically by a third. Our checks add no k-points between the lines that a note describes, so a value can occasionally be off by several times what they show, above all where many bands cross near an edge, as in a supercell."}, "notes": ["Each mass is that of one parabolic band with as many holes and the same conductivity or Seebeck coefficient.", "The values without an axis are for grains of all orientations side by side.", "While one sign of carrier conducts, the coefficient depends on how the relaxation time changes with energy, and not on its length. The second set of values has scattering in proportion to the density of states, which in doped crystals missed measurements by more, nearly always falling short, and sometimes had the wrong sign.", "Doping only moves the Fermi level in the static crystal's bands, which is crude at 10²¹ per cm³. Phonon drag and polarons are left out, and whether the crystal can be so doped or so heated isn't calculated.", "The remaining notes are on the crystal's structure and ground state.", "In a wide-gap oxide of Ti, V, Nb, Ta, Mo or W, the gap in r²SCAN is typically 0 to 15% below the measured edge of absorption, by our tests."], "caution": "Some of these results are doubtful; see the notes after them.", "structure": {"cell": {"a": 5.276, "c": 9.912}, "sites": [["Ca", "2b", 0, 0, 0], ["Ta", "2c", "1/3", "2/3", 0.25], ["Nb", "2d", "2/3", "1/3", 0.25], ["O", "12i", 0.0004, 0.3699, 0.1415]], "relaxed_in": "r²SCAN", "starting_structure": "a calculated one from the Alexandria database"}, "values": {"net_doping_per_cm3": [1e+18, 1e+19, 1e+20, 1e+21], "seebeck_coefficient_microvolt_per_K": {"300 K": [755, 556, 359, 168], "600 K": [830, 631, 433, 237], "900 K": [870, 671, 473, 276]}, "seebeck_coefficient_with_scattering_by_density_of_states_microvolt_per_K": {"300 K": [713, 514, 316, 120], "600 K": [790, 591, 393, 199], "900 K": [837, 639, 441, 245]}, "seebeck_coefficient_by_axis_microvolt_per_K": {"a": {"300 K": [752, 553, 355, 162], "600 K": [826, 627, 429, 234], "900 K": [872, 674, 476, 279]}, "c": {"300 K": [760, 562, 365, 176], "600 K": [836, 637, 439, 243], "900 K": [865, 667, 469, 270]}}, "conductivity_over_relaxation_time_1e18_per_ohm_m_s": {"300 K": [0.0078, 0.078, 0.77, 7.1], "600 K": [0.0055, 0.055, 0.55, 5.2], "900 K": [0.0042, 0.042, 0.42, 4.0]}, "conductivity_over_relaxation_time_by_axis_1e18_per_ohm_m_s": {"a": {"300 K": [0.0074, 0.074, 0.73, 6.7], "600 K": [0.005, 0.05, 0.5, 4.7], "900 K": [0.0038, 0.038, 0.38, 3.7]}, "c": {"300 K": [0.0086, 0.085, 0.85, 8.0], "600 K": [0.0064, 0.064, 0.64, 6.1], "900 K": [0.005, 0.05, 0.5, 4.8]}}, "fermi_level_below_the_valence_band_top_eV": {"300 K": [-0.17, -0.11, -0.05, 0.02], "600 K": [-0.4, -0.28, -0.16, -0.03], "900 K": [-0.64, -0.47, -0.29, -0.1]}, "conductivity_mass_in_electron_masses": {"300 K": [3.6, 3.6, 3.7, 3.9], "600 K": [5.1, 5.1, 5.2, 5.5], "900 K": [6.7, 6.7, 6.7, 7.0]}, "seebeck_mass_in_electron_masses": {"300 K": [7.6, 7.6, 7.5, 7.2], "600 K": [6.8, 6.7, 6.7, 6.6], "900 K": [6.1, 6.1, 6.1, 6.0]}, "highest_power_factor_over_relaxation_time_1e10_W_per_m_K2_s": {"300 K": 20, "600 K": 29, "900 K": 31}, "doping_at_that_power_factor_per_cm3": {"300 K": 1e+21, "600 K": 1e+21, "900 K": 1e+21}, "seebeck_coefficient_at_that_power_factor_microvolt_per_K": {"300 K": 171, "600 K": 237, "900 K": 276}, "gap_of_these_bands_eV": 4.31}, "ground_state": {"method": "r²SCAN", "program": "dft", "energy_above_hull_meV_per_atom": 47, "magnetic_order": "none"}, "notes_on_the_results": {"notes": ["The bands have a gap of 4.31 eV, against a gap of 4.31 eV without spin–orbit coupling.", "Within 0.3 eV of their top, the valence bands have maxima at M (3 valleys), at Γ (one valley, 0.06 eV lower), at L (3 valleys, 0.07 eV lower), at Γ (one valley, 0.09 eV lower) and further off at other points. Valleys with a barrier of under 15 meV between them count as one. Where two bands cross, the interpolation can make the crossing look like a valley.", "The sums count the calculated bands' states within 1.2 eV of the band edges, with BoltzTraP2's limit on the Fermi function's argument (fd._FD_XMAX) set to 60. For the second set, our script finds the mean squared velocity at each energy in bins of 0.005 meV, on up to eight randomly shifted k-meshes.", "BoltzTraP2 interpolated the bands from 191 k-points that symmetry leaves distinct, and misses further points near the edges by about 2 meV. The crystal's lattice planes lie up to 9.9 Å apart, so each k-point near a band edge was put on a line of 16 across the zone, at right angles to those planes. As a check, the sums were repeated with lines of half as many, and with a Fourier series that is smoother from one line to the next, each time with other random shifts. That changes the given tables of Seebeck coefficients and conductivities by 4% or less, with a coefficient's size taken as at least 86 μV/K and at most 500.", "The highest power factor is sought among the dopings of 10¹⁷ to 10²¹ per cm³ that give the coefficient the carriers' own sign, and leave the Fermi level within 0.5 eV of the gap. At 600 and 900 K it is still rising at one of those limits."]}, "run_times": {"this_property": ["r²SCAN+SOC single point with band energies, 2 runs (18 atoms, 48 k-points): 31 s (bands at 28 k-points) and 42 s (bands at 55 k-points) on 16 vCPUs (Intel Xeon).", "r²SCAN+SOC single point with band energies (18 atoms, 48 k-points, bands at 146 k-points): 94 s on 16 vCPUs (Intel Xeon).", "BoltzTraP2, band interpolation and Boltzmann transport, 3 runs (18 atoms, 21 bands): from 25 s (191 irreducible k-points) to 28 s (99 irreducible k-points) on 4 vCPUs (AMD EPYC), summing to 80 s.", "BoltzTraP2, band interpolation and search for valleys (18 atoms, 21 bands, 51 irreducible k-points): 2 s on 4 vCPUs (Intel Xeon).", "Together these used 50 vCPU-minutes."]}}